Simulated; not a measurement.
{"formula": "Sr2PtO3", "space_group": "Immm", "property": "lattice thermal conductivity", "of": {"temperature_K": 300}, "method": {"name": "harmonic phonons by finite displacements in r²SCAN", "program": "Our DFT code for the forces and phonopy 4.13 for the interpolation, with our own scripts for the force constants and sums", "known_error": "In our tests of r²SCAN, 11 of 136 crystals with a measured structure had an imaginary mode, and in 7 crystals whose lowest mode was at 20i to 73i cm⁻¹, VASP's lay within 9 cm⁻¹ of it."}, "notes": ["The values leave out spin–orbit coupling."], "caution": "Some of these results are doubtful; see the notes after them.", "structure": {"cell": {"a": 3.579, "b": 4.001, "c": 12.78}, "sites": [["Sr", "4i", 0, 0, 0.3532], ["Pt", "2a", 0, 0, 0], ["O", "2d", 0.5, 0, 0.5], ["O", "4i", 0, 0, 0.1611]], "relaxed_in": "r²SCAN", "starting_structure": "a calculated one, made by putting other elements into a structure from the Materials Project or the Crystallography Open Database and relaxing it with the learned potential PET-OMat"}, "values": {"conductivity_W_per_m_K": null}, "ground_state": {"method": "r²SCAN", "program": "our DFT code", "energy_above_hull_meV_per_atom": 22, "magnetic_order": "none"}, "notes_on_the_results": {"notes": ["No conductivity was calculated, since the Boltzmann equation needs every phonon to be real.", "There are imaginary modes at 12 of the 12 wavevectors that were calculated. The lowest calculated mode is 172i cm⁻¹ at Γ. It has 71% of its kinetic energy on O and 22% on Pt, and moves the atoms mostly along a. O moves furthest. So the crystal would distort at 0 K, unless zero-point motion prevents it. Heat can make such a structure stable, which harmonic phonons can't show.", "The remaining notes are on the crystal's structure and ground state.", "The crystal's relaxation began in space group Imm2 with 6 atoms in the primitive cell, and ended within 0.03 Å of the higher symmetry of space group Immm.", "In our tests on compounds of Rh, Ir, Pd, Pt or Au with oxygen or a halogen, so narrow a gap in r²SCAN was typically 45 to 65% narrower than HSE06's, which may itself be too wide."]}, "run_times": {"this_property": ["Our DFT code, r²SCAN single point, 9 runs (6 atoms, 576 k-points): 16 to 37 s each on 4 vCPUs (AMD EPYC), summing to 5.0 min.", "Our DFT code, r²SCAN single point, 55 runs: from 12 s (12 atoms, 288 k-points) to 41 s (24 atoms, 144 k-points) on 16 vCPUs, summing to 23 min.", "Our DFT code, r²SCAN DFPT permittivity and Born charges with their ground state (6 atoms, 243 k-points, further k-points of its own for the field's response): 33 s on 16 vCPUs (AMD EPYC).", "phonopy, phonon spectrum and thermal properties from given force constants (6 atoms): 3 s on 4 vCPUs (AMD EPYC).", "phonopy, phonon density of states from given force constants (6 atoms): 2 s on 4 vCPUs (AMD EPYC).", "Together these used 6.7 vCPU-hours."]}}